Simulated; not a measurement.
{"formula": "FrFeMo2O8", "space_group": "P-3", "property": "relaxed structure and formation energy", "method": {"name": "r²SCAN+U (U = 2.5 eV on Fe and 2.7 eV on Mo)", "program": "dft", "known_error": "On oxides and halides with a U in our tests, it missed measured formation enthalpies by 0.03 eV per atom and volumes by 1% on average."}, "notes": ["DFT took every step of the relaxation. No distortion of lower symmetry was looked for, except any that an order of spins or orbitals brings, so the crystal may be unstable against one.", "The values with spin–orbit coupling rest on a further run, with no atom moved and the spins started along c. All the others leave it out.", "The hull is built from a list of measured and predicted phases of these elements, in the same method. Most of those were relaxed by a learned potential and then loosely by DFT, which in a few left the potential's cell as it was.", "The energies of the metals with a U, and of O₂, F₂ and Cl₂, each have a shift that is fitted to measured formation enthalpies.", "A label such as O1 counts that element's sites, in the structure's order.", "The formation energy is relative to bcc Fr (a calculated form, as the solid has never been made), Fe's fitted energy, Mo's fitted energy and O₂'s fitted energy.", "Nearly all the compounds of Fr from which the hull is built are copies of like elements' compounds, so a missing competing phase is likelier than usual.", "Francium has no stable isotope, so this crystal is radioactive.", "Its gap is called direct or indirect in the zone of the magnetic cell, which is twice as large as the crystal's primitive cell and folds its bands.", "In our tests on oxides, the gap in r²SCAN with a U missed measured ones by 0.5 eV on average, and was about as often too wide as too narrow.", "r²SCAN+U can choose the wrong magnetic order, or give one to a crystal that really has none."], "values": {"formation_energy_eV_per_atom": -1.984, "energy_above_hull_meV_per_atom": 0, "band_gap_eV": 2.96, "gap_is_direct": false, "least_direct_gap_eV": 2.99, "density_g_per_cm3": 4.36, "volume_Å3_per_atom": 19.0, "magnetic_order": "antiferromagnetic", "kind_of_order_is_decided_in_this_method": true, "net_moment_μB_per_formula_unit": 0.0, "formation_energy_with_spin_orbit_eV_per_atom": -1.983, "band_gap_with_spin_orbit_eV": 2.95, "dimensions_of_bonding": 3, "is_polar": false, "nearest_neighbours_Å": {"Mo–O": 1.73, "Fe–O": 2.0, "Fr–O": 3.32}, "neighbours": {"Fr": "12 O (6 at 3.32 and 6 at 3.48 Å)", "Fe": "6 O at 2.00 Å [FeO₆ octahedron]", "Mo": "4 O (1 at 1.73 and 3 at 1.78 Å) [MoO₄ tetrahedron]", "O1": "1 Mo at 1.73 Å and 3 Fr at 3.32 Å", "O2": "1 Mo at 1.78 Å, 1 Fe at 2.00 Å (Mo–O–Fe 148°) and 1 Fr at 3.48 Å"}, "shortest_distances_of_other_pairs_Å": {"Fe–Mo": 3.64}, "lowest_mixture_of_other_formulas": [{"formula": "Fr2Mo3O10", "space_group": "C2/c", "share_of_atoms": 0.625, "formation_energy_eV_per_atom": -2.072, "structure_is_by_analogy": true}, {"formula": "Fe2Mo3O12", "space_group": "Pbcn", "share_of_atoms": 0.236, "formation_energy_eV_per_atom": -1.854, "structure_is_from": "the Materials Project"}, {"formula": "Fe2O3", "space_group": "R-3c", "share_of_atoms": 0.139, "formation_energy_eV_per_atom": -1.703, "structure_is_from": "the Materials Project"}], "energy_above_that_mixture_meV_per_atom": -15}, "structure": {"cell": {"a": 5.569, "c": 8.487}, "sites": [["Fr", "1a", 0, 0, 0], ["Fe", "1b", 0, 0, 0.5], ["Mo", "2d", "1/3", "2/3", 0.3002], ["O", "2d", "1/3", "2/3", 0.0968], ["O", "6g", 0.0871, 0.3254, 0.3628]], "relaxed_in": "r²SCAN+U (U = 2.5 eV on Fe and 2.7 eV on Mo)", "before_relaxation": {"source": "a guess, made by putting other elements into another crystal's structure, with its cell estimated from like compounds, by learned potentials and a fit to DFT's volumes", "space_group": "P-3", "cell": {"a": 5.437, "c": 8.174}, "sites": [["Fr", "1a", 0, 0, 0], ["Fe", "1b", 0, 0, 0.5], ["Mo", "2d", "1/3", "2/3", 0.2938], ["O", "2d", "1/3", "2/3", 0.0815], ["O", "6g", 0.0706, 0.3158, 0.3573]]}}, "notes_on_the_results": {"notes": ["Through its 6 O, Fe shares corners with 6 Mo. Through its 4 O, Mo shares corners with 3 Fe. That count leaves out Fr.", "Another structure of this formula, one built by analogy with a form of CsFeMo₂O₈, in space group P-3m1, lies 3 meV per atom above the crystal, which counts as a tie, and its volume is about 4% larger.", "The relaxed crystal is itself among the listed phases, one built by analogy with a form of CsFeMo₂O₈.", "Occupations of the d shells' natural orbitals, out of 1 for each spin, with U = 2.5 eV on Fe and 2.7 eV on Mo: Fe, majority 0.99 × 3, 0.98 × 2 and minority 0.23 × 2, 0.09, 0.08 × 2; Mo, 0.41, 0.40 × 2, 0.39, 0.38 in both spins."]}, "run_times": {"relaxation_and_ground_state": ["r²SCAN+U single point, 5 runs (12 atoms): from 11 s (48 k-points, spin-polarised, light settings) to 42 s (48 k-points, spin-polarised) on 4 vCPUs, summing to 2.0 min.", "r²SCAN+U single point, 5 runs (spin-polarised): from 10 s (12 atoms, 192 k-points) to 65 s (24 atoms, 96 k-points) on 16 vCPUs, summing to 2.3 min.", "r²SCAN+U relaxation (12 atoms, 48 k-points, spin-polarised, 10 steps): 61 s on 16 vCPUs (Intel Xeon).", "r²SCAN+U single point with band energies, 3 runs (24 atoms, spin-polarised): from 31 s (12 k-points, bands at 13 k-points) to 2.4 min (96 k-points, bands at 106 k-points) on 16 vCPUs (Intel Xeon), summing to 4.9 min.", "r²SCAN+U+SOC single point with band energies (24 atoms, 12 k-points, bands at 13 k-points): 2.9 min on 16 vCPUs (Intel Xeon).", "Together these used 3.1 vCPU-hours."]}}